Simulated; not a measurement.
{"material": "amorphous SiO₂/largely crystalline HfO₂ with an oxide layer of 75% Sr and 25% Sn", "family": "dipole layers between amorphous silica and largely crystalline hafnia", "design": {"dopant": "Sr", "codopant": "Sn", "share": 25}, "added_cations_1e14_per_cm2": {"Sn": 1.81, "Sr": 5.44}, "method": "Learned potentials made this structure. NEP89 quenched the two films, and PET-MAD relaxed them, and then, with every mass set to 25 u, melted the middle of the stack at 5000 K, held it at 3200 K for 4.5 ps, cooled it to 1400 K in 9 ps and then to 100 K, and relaxed it. r²SCAN at 500 eV (PAW, Γ point, dipole correction) then relaxed it for up to 12 steps, towards 0.12 eV/Å. Atoms tagged 0 stayed where the potentials put them, and those tagged 2 moved as one body. The undoped stacks' and crystalline oxides' values were calculated beforehand in the DFT code, with the same PAW files. A threshold shift is the vacuum step of a blank, which is the same stack with a layer of HfO₂, less this stack's.", "check_against_measurements": "This method missed its check: for six elements, differences between mean shifts were 0.32 V off, where 0.25 was allowed and predicting no change gives 0.44. That supports a large change's direction, and not its size. The other quantities are unchecked. No measured shift was compared for Sn. Measured with Sr alone, in other stacks: the most negative of five caps of unknown dose (Kirsch et al., Applied Physics Letters, 2008), whose shifts were 0.25 to 0.6 V in size (Sivasubramani et al., VLSI Symposium 2007).", "limits": "There is no silicon channel, gate metal or fixed charge, and the layer was put at the interface by hand. The potentials have no explicit long-range electrostatics. PET-MAD's energies favour large dipoles more than r²SCAN's do, so it probably exaggerates differences between layers. The slab's free faces can set its gap. The melt's height is fixed by an assumed volume for each oxide, which the added thickness mostly repeats.", "note": "This is one small glass. Its step scatters from glass to glass by 0.6 to 1.2 V, depending on the layer, so only the mean of many is a prediction. A state's shares are as the DFT code divides it among the atoms, and another division would give other shares.", "zero_of_the_shifts": "The blank only adds HfO₂ to HfO₂, which should shift nothing, yet its vacuum step lies 0.26 ± 0.05 V from that of the stack with no layer, for an unknown cause. So the zero of these shifts is unsure by about that much, and those from the blank were mostly more negative than the measured ones.", "threshold_shift_of_all_cells_V": {"mean": -0.89, "standard_error": 0.088, "cells": 121, "mean_from_the_stack_with_no_layer": -0.623}, "r2SCAN": {"vacuum_step_hafnia_less_silica_eV": -2.066, "slab_gap_eV": 3.546, "highest_filled_state_shares": {"O": 0.95, "Si": 0.05, "Hf": 0.0, "Sn": 0.0, "Sr": 0.0}, "lowest_empty_state_shares": {"O": 0.58, "Si": 0.01, "Hf": 0.09, "Sn": 0.15, "Sr": 0.18}, "threshold_shift_V": 1.09, "largest_force_left_eV_per_angstrom": 0.046, "dopants": {"Sn": {"effective_coordination_number": 4.56, "oxygen_bond_angstrom": 1.998, "share_of_its_oxygens_on_Si": 0.1, "share_of_its_oxygens_on_Hf": 0.7}, "Sr": {"effective_coordination_number": 4.62, "oxygen_bond_angstrom": 2.508, "share_of_its_oxygens_on_Si": 0.39, "share_of_its_oxygens_on_Hf": 0.57}}, "Si_O_Si_bridges": 47, "oxygens_on_one_Si": 4, "O_O_bonds": 0}, "structure_from_the_learned_potentials": {"cell_angstrom": [10.5, 10.5, 29.0], "elements": "O O O O O O Si O Si Si Si O O O O O Si Si Si O O O O O O Si Si Si O O O Si O O O O Si O O O O Si O O O O Si Si O O Si Si O O Si O O O O O Si Si Si Si O O O Si O O O Si O O Hf O O Hf O Hf O O O Hf O Hf O O O O Hf O Hf Hf Hf Hf O O O O O O Hf O O O Hf O Hf O O O O Hf O O Hf Hf O O O Hf O O Hf O Hf O O O Hf Hf O O O Hf Hf O O O O Hf O O O O O O O Sn Sr Sr O O Sr Sr O O Sr O Sr Sn", "tags": "101110011011010001010010011000100001011110010000100011110011111001010101211122122221221112212111211211222111121122221212211221122111221221112221111111111111111111", "positions_angstrom": [[7.916, 2.568, 9.77], [5.072, 6.774, 6.317], [5.299, 6.519, 9.917], [8.307, 4.176, 11.595], [0.798, 8.536, 11.824], [7.881, 7.636, 5.98], [1.552, 8.604, 6.322], [7.631, 8.007, 10.52], [4.694, 5.105, 9.309], [4.148, 9.952, 6.154], [7.666, 9.602, 10.768], [1.049, 6.755, 9.683], [2.979, 3.093, 6.224], [3.686, 2.443, 12.2], [3.766, 5.393, 8.046], [9.77, 1.144, 8.411], [4.413, 2.364, 6.455], [5.245, 9.399, 12.86], [8.202, 1.289, 8.815], [3.706, 4.429, 10.422], [1.189, 4.68, 7.806], [5.832, 3.13, 6.147], [10.457, 0.093, 13.113], [2.469, 7.542, 7.186], [9.342, 5.638, 5.258], [1.051, 7.045, 11.278], [3.203, 0.94, 11.589], [9.357, 4.074, 5.705], [6.7, 7.83, 8.171], [0.802, 9.751, 7.186], [10.37, 6.088, 11.937], [0.252, 5.694, 8.667], [4.373, 0.968, 5.607], [9.897, 6.681, 7.666], [2.63, 5.498, 5.724], [5.919, 4.086, 9.089], [3.447, 0.871, 8.608], [3.932, 10.353, 12.557], [0.523, 9.921, 9.798], [6.012, 3.506, 11.504], [7.671, 5.578, 9.727], [7.42, 2.819, 6.427], [1.883, 1.278, 8.425], [4.385, 5.026, 12.876], [0.444, 3.66, 5.617], [4.423, 2.023, 8.044], [1.805, 4.212, 6.349], [0.62, 0.262, 8.425], [5.76, 9.937, 14.268], [3.784, 10.035, 7.747], [9.432, 7.019, 6.126], [6.34, 7.835, 6.594], [1.637, 0.702, 11.576], [10.148, 4.644, 9.766], [6.852, 6.956, 9.554], [0.384, 1.332, 15.769], [8.34, 2.939, 5.019], [7.462, 1.465, 7.36], [2.453, 6.599, 12.012], [3.862, 0.713, 10.148], [4.449, 3.844, 11.719], [9.868, 4.582, 11.369], [3.734, 6.55, 13.012], [3.541, 6.37, 6.772], [8.438, 3.956, 7.103], [7.477, 10.469, 9.419], [2.795, 9.296, 5.449], [7.176, 3.996, 10.264], [5.598, 9.187, 6.029], [6.398, 9.825, 11.777], [0.24, 7.899, 5.583], [0.311, 10.072, 11.464], [7.776, 3.062, 21.963], [3.67, 1.333, 20.327], [2.261, 6.564, 19.903], [0.909, 8.594, 15.348], [7.776, 10.063, 21.963], [3.938, 1.309, 22.46], [8.027, 1.492, 15.573], [1.272, 6.558, 23.555], [7.82, 1.311, 23.92], [10.304, 6.56, 22.161], [10.303, 3.059, 22.163], [7.821, 3.001, 19.832], [2.567, 4.808, 23.931], [1.272, 3.058, 23.556], [9.167, 8.337, 20.296], [0.101, 3.59, 12.41], [8.86, 1.369, 20.342], [7.819, 4.81, 23.918], [6.527, 3.057, 23.55], [2.045, 0.385, 17.866], [9.19, 4.809, 22.447], [1.888, 2.982, 19.886], [4.758, 4.64, 18.763], [8.114, 10.056, 19.734], [0.126, 1.308, 23.976], [3.598, 4.864, 20.376], [2.738, 0.945, 14.901], [5.38, 1.307, 23.981], [4.927, 4.777, 16.746], [4.536, 1.547, 16.723], [1.273, 10.057, 23.556], [0.126, 4.809, 23.977], [2.526, 6.562, 21.974], [6.744, 0.756, 18.81], [10.275, 4.765, 17.669], [8.692, 4.78, 20.313], [9.329, 1.611, 16.98], [10.302, 10.058, 22.164], [3.17, 6.525, 14.545], [1.106, 1.225, 20.172], [5.05, 10.058, 22.168], [6.526, 6.557, 23.549], [2.567, 1.311, 23.932], [5.379, 8.307, 23.981], [4.835, 1.341, 18.655], [9.19, 1.308, 22.448], [1.04, 4.912, 19.633], [2.525, 3.063, 21.972], [7.777, 6.562, 21.962], [7.998, 6.702, 19.824], [4.31, 9.875, 18.613], [2.567, 8.31, 23.929], [3.939, 8.308, 22.458], [1.256, 5.979, 17.0], [2.342, 10.184, 19.715], [5.38, 4.808, 23.98], [7.819, 8.31, 23.917], [6.253, 5.949, 19.063], [2.296, 1.981, 16.66], [3.118, 5.577, 16.271], [0.125, 8.307, 23.978], [5.051, 3.058, 22.168], [3.846, 8.022, 20.346], [6.527, 10.057, 23.55], [9.19, 8.308, 22.447], [0.687, 2.892, 17.858], [9.039, 10.296, 17.877], [5.904, 7.8, 16.923], [5.051, 6.557, 22.166], [3.938, 4.808, 22.459], [2.525, 10.064, 21.973], [5.882, 3.109, 19.36], [9.004, 6.412, 18.104], [6.801, 8.472, 19.579], [2.446, 3.846, 15.645], [9.497, 4.701, 15.877], [1.422, 8.335, 19.475], [5.054, 7.993, 18.698], [0.116, 8.338, 17.488], [8.896, 1.946, 13.034], [3.288, 3.066, 18.388], [8.586, 3.263, 18.014], [4.854, 1.758, 14.379], [0.663, 5.148, 14.201], [4.754, 7.818, 12.807], [3.565, 6.452, 18.257], [7.159, 5.73, 16.491], [9.058, 10.192, 11.368], [6.567, 10.064, 16.415], [1.169, 10.317, 14.6]]}, "structure_after_r2SCAN": {"cell_angstrom": [10.5, 10.5, 29.0], "elements": "O O O O O O Si O Si Si Si O O O O O Si Si Si O O O O O O Si Si Si O O O Si O O O O Si O O O O Si O O O O Si Si O O Si Si O O Si O O O O O Si Si Si Si O O O Si O O O Si O O Hf O O Hf O Hf O O O Hf O Hf O O O O Hf O Hf Hf Hf Hf O O O O O O Hf O O O Hf O Hf O O O O Hf O O Hf Hf O O O Hf O O Hf O Hf O O O Hf Hf O O O Hf Hf O O O O Hf O O O O O O O Sn Sr Sr O O Sr Sr O O Sr O Sr Sn", "tags": "101110011011010001010010011000100001011110010000100011110011111001010101211122122221221112212111211211222111121122221212211221122111221221112221111111111111111111", "positions_angstrom": [[7.93, 2.557, 9.784], [5.072, 6.774, 6.317], [5.306, 6.496, 9.918], [8.316, 4.185, 11.598], [0.781, 8.502, 11.821], [7.881, 7.636, 5.98], [1.552, 8.604, 6.322], [7.65, 7.988, 10.507], [4.705, 5.085, 9.297], [4.148, 9.952, 6.154], [7.688, 9.582, 10.748], [1.052, 6.74, 9.692], [2.979, 3.093, 6.224], [3.718, 2.403, 12.195], [3.766, 5.393, 8.046], [9.77, 1.144, 8.411], [4.413, 2.364, 6.455], [5.292, 9.352, 12.845], [8.202, 1.289, 8.815], [3.714, 4.38, 10.394], [1.189, 4.68, 7.806], [5.832, 3.13, 6.147], [10.454, 0.057, 13.124], [2.469, 7.542, 7.186], [9.342, 5.638, 5.258], [1.054, 7.015, 11.288], [3.238, 0.898, 11.598], [9.357, 4.074, 5.705], [6.7, 7.83, 8.171], [0.802, 9.751, 7.186], [10.403, 6.036, 11.961], [0.252, 5.694, 8.667], [4.373, 0.968, 5.607], [9.897, 6.681, 7.666], [2.63, 5.498, 5.724], [5.933, 4.069, 9.08], [3.447, 0.871, 8.608], [3.993, 10.32, 12.556], [0.548, 9.937, 9.809], [6.029, 3.491, 11.497], [7.677, 5.565, 9.712], [7.42, 2.819, 6.427], [1.883, 1.278, 8.425], [4.38, 4.997, 12.829], [0.444, 3.66, 5.617], [4.423, 2.023, 8.044], [1.805, 4.212, 6.349], [0.62, 0.262, 8.425], [5.827, 9.863, 14.255], [3.784, 10.035, 7.747], [9.432, 7.019, 6.126], [6.34, 7.835, 6.594], [1.676, 0.641, 11.639], [10.15, 4.634, 9.76], [6.856, 6.941, 9.544], [0.531, 1.279, 15.78], [8.34, 2.939, 5.019], [7.462, 1.465, 7.36], [2.464, 6.588, 12.023], [3.865, 0.69, 10.144], [4.46, 3.804, 11.693], [9.882, 4.553, 11.361], [3.762, 6.524, 12.993], [3.541, 6.37, 6.772], [8.438, 3.956, 7.103], [7.492, 10.458, 9.41], [2.795, 9.296, 5.449], [7.189, 3.99, 10.261], [5.598, 9.187, 6.029], [6.428, 9.804, 11.761], [0.24, 7.899, 5.583], [0.322, 10.045, 11.472], [7.923, 2.97, 21.968], [3.841, 1.266, 20.323], [2.429, 6.481, 19.907], [0.962, 8.575, 15.285], [7.922, 9.971, 21.968], [4.084, 1.217, 22.465], [8.182, 1.408, 15.579], [1.419, 6.466, 23.56], [7.966, 1.219, 23.925], [10.451, 6.468, 22.166], [10.45, 2.967, 22.168], [7.983, 2.906, 19.838], [2.713, 4.716, 23.936], [1.419, 2.966, 23.561], [9.322, 8.244, 20.303], [0.117, 3.522, 12.364], [9.016, 1.273, 20.351], [7.966, 4.718, 23.923], [6.673, 2.965, 23.555], [2.215, 0.3, 17.863], [9.336, 4.717, 22.452], [2.089, 2.907, 19.882], [4.928, 4.562, 18.737], [8.279, 9.967, 19.722], [0.273, 1.216, 23.981], [3.765, 4.762, 20.369], [2.837, 0.876, 14.876], [5.527, 1.215, 23.986], [5.108, 4.731, 16.725], [4.699, 1.432, 16.706], [1.419, 9.965, 23.561], [0.272, 4.717, 23.982], [2.673, 6.47, 21.979], [6.91, 0.674, 18.816], [10.449, 4.681, 17.67], [8.848, 4.683, 20.325], [9.476, 1.527, 16.984], [10.449, 9.966, 22.169], [3.245, 6.483, 14.54], [1.289, 1.158, 20.17], [5.197, 9.966, 22.173], [6.673, 6.465, 23.554], [2.714, 1.219, 23.937], [5.526, 8.215, 23.986], [5.007, 1.268, 18.642], [9.336, 1.216, 22.453], [1.217, 4.838, 19.629], [2.671, 2.971, 21.978], [7.924, 6.47, 21.968], [8.164, 6.608, 19.828], [4.472, 9.793, 18.641], [2.714, 8.218, 23.934], [4.085, 8.216, 22.463], [1.417, 5.9, 16.98], [2.51, 10.111, 19.709], [5.526, 4.716, 23.986], [7.965, 8.218, 23.922], [6.414, 5.88, 19.061], [2.45, 1.894, 16.657], [3.278, 5.502, 16.251], [0.272, 8.215, 23.983], [5.197, 2.966, 22.173], [4.025, 7.909, 20.357], [6.673, 9.965, 23.555], [9.337, 8.216, 22.452], [0.883, 2.819, 17.858], [9.201, 10.196, 17.87], [6.071, 7.744, 16.934], [5.198, 6.465, 22.171], [4.084, 4.716, 22.464], [2.671, 9.972, 21.978], [6.056, 3.039, 19.341], [9.176, 6.315, 18.112], [6.964, 8.381, 19.59], [2.64, 3.762, 15.625], [9.67, 4.599, 15.879], [1.602, 8.256, 19.471], [5.221, 7.912, 18.704], [0.294, 8.254, 17.459], [8.911, 1.9, 12.995], [3.48, 2.98, 18.364], [8.776, 3.173, 18.041], [4.945, 1.68, 14.356], [0.821, 4.991, 14.169], [4.802, 7.772, 12.778], [3.721, 6.369, 18.248], [7.348, 5.702, 16.465], [9.075, 10.172, 11.357], [6.717, 9.985, 16.382], [1.24, 10.294, 14.552]]}, "run_times": ["melt and quench of 2 cells with the learned potential PET-MAD, 64 runs (162 atoms): 2,131 to 4,715 s each on 4 vCPUs (AMD EPYC, Intel Xeon).", "r²SCAN relaxation, 127 runs (162 atoms): 116 to 2,075 s each on 16 vCPUs (AMD EPYC, Intel Xeon).", "HSE06 single point, 3 runs (162 atoms): 518 to 958 s each on 16 vCPUs (AMD EPYC)."]}